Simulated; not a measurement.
{"formula": "YScZn2", "space_group": "Fm-3m", "property": "optical response and colour of a metal", "method": {"name": "r²SCAN", "program": "dft", "known_error": "In our tests on 21 metals, its reflectance near 633 nm missed the measured one by 4 percentage points in the median, but by 19 to 28 in copper, TiN and AuAl₂, and in an earlier test by 38 in VN."}, "notes": ["The spectrum is that of independent particles, without local fields or spin–orbit coupling. The free electrons' damping isn't calculated, but taken as 0.1 eV. The transitions between bands are smeared by 0.1 eV, and their lifetimes, which would smooth peaks and dips, are left out.", "A reflectance is a flat surface's at normal incidence, and the colour is that of its mirror reflection in daylight. They and ε are means over polarisations. The film is free-standing and has that mean ε, and the sunlight is AM1.5G. The sphere is far smaller than the wavelength, and a value for a range is a mean over photon energy. The dip is the lowest clear local minimum from 390 to 750 nm, and its place is only rough.", "The lowest plasmon is taken as the first energy at which ε₁ rises through zero with an ε₂ under 2, or under 5 if that zero is sharp. The strongest peak of energy loss can lie far higher."], "structure": {"cell": {"a": 6.904}, "sites": [["Y", "4a", 0, 0, 0], ["Sc", "4b", 0.5, 0.5, 0.5], ["Zn", "8c", 0.25, 0.25, 0.25]], "relaxed_in": "r²SCAN", "starting_structure": "a calculated one from the Alexandria database"}, "values": {"unscreened_plasma_energy_of_free_electrons_eV": 4.2, "lowest_plasmon_eV": 4.89, "interband_onset_eV": null, "width_of_clear_window_above_plasmon_eV": 0.0, "reflectance_percent": {"450 nm": 44, "550 nm": 45, "633 nm": 53, "650 nm": 54}, "permittivity_at_633_nm": {"ε1": -1.6, "ε2": 17}, "dip_in_reflectance": {"wavelength_nm": 480, "reflectance_percent": 39}, "interband_ε2": {"0.5 eV": 10, "0.75 eV": 4.4, "1 eV": 11, "1.25 eV": 18, "1.5 eV": 19, "2 eV": 16, "3 eV": 14, "5 eV": 6.2}, "plasmonic_quality_−ε1/ε2_at_633_nm": 0.09, "colour_CIELAB": {"L*": 74, "a*": 5, "b*": 4, "C*": 6}, "sunlight_absorbed_by_an_opaque_piece_percent": 48, "daylight_through_a_10_nm_film_percent": 33, "absorption_of_a_small_sphere_in_water_um2_per_um3": {"400 to 700 nm": 16, "700 to 1350 nm": 6.2}, "mean_interband_ε2_from_800_to_2500_nm": 12}, "ground_state": {"method": "r²SCAN", "program": "dft", "energy_above_hull_meV_per_atom": 15, "magnetic_order": "none"}, "notes_on_the_results": {"notes": ["The mean ε₁ first rises through zero at 0.91 eV, but with an ε₂ of 8.9 that is too damped to count as a plasmon. The lowest zero that is sharp, or has little loss, is the plasmon at 4.89 eV.", "Up to 8 eV, the mean ε₂ of the transitions between bands has local peaks of 22 at 1.7 eV, 15 at 3.1 eV and 9.9 at 5.2 eV. It is already over 1 at 0.3 eV, the lowest energy that is looked at, so no onset is given. It is over 1 at the plasmon, so no clear window, in which it would stay under 1, opens there.", "Between 0.5 and 5 eV, a small sphere of it in water absorbs with its most prominent peak at 4.68 eV, where its cross-section for each volume is 90 μm² per μm³ and ε is −2.3 + 5.3i. The sphere's plasmon needs ε₁ near −3.5 and a small ε₂."]}, "run_times": {"this_property": ["r²SCAN single point with independent-particle optics (4 atoms, 9×9×9 k-mesh, 59 bands, k·p interpolation between the k-points): 17 s on 4 vCPUs (AMD EPYC)."]}}